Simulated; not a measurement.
{"step": "CH* → C* + H*", "face": "Rh(100)", "about": "Part of a network of reactions for the thermal atomic layer deposition of Rh on itself. The slab was cut from the crystal at rev-vdW-DF2's lattice (a = 3.811 Å), and is 7.6 Å thick, with its lowest 60% of atoms held. In rev-vdW-DF2 its surface energy is 14% above that of the lowest face that was tried, (111). In rev-vdW-DF2's tests of this slab with Cl, CO and an adatom, a finer k-mesh than the energies' moved an energy of adsorption by up to 0.01 eV (0.6%), a wider cell (where the site was the same) by 0.007 eV (0.4%), and more held layers by 0.02 eV (1.1%), where the percentages are of those energies' mean size.", "method": "Plane-wave PAW DFT in our DFT code. rev-vdW-DF2 made the structures and vibrations, from starts that learned potentials proposed, and r²SCAN+rVV10, optB88-vdW and RPBE are single points on those structures. optB88-vdW is close kin to rev-vdW-DF2, so their agreement shows little, and RPBE has no dispersion, so it binds large fragments too weakly. A star marks what is adsorbed. Each fragment is alone in its cell on a clean face, where a film that grows is crowded and rough. Energies are electronic, with no zero-point energy unless they say so. The slab is Rh80, with its lowest 48 atoms held, in a cell of 1.16 nm² by 22.5 Å, with a dipole correction. Its k-mesh is 2×2 shifted for structures and 3×3 for energies, which are extrapolated from a Gaussian smearing of 0.2 eV. Each energy had a search for lower electronic states. rev-vdW-DF2's also tested for a magnet, and the other methods have spin only where it found one. Wavenumbers are with the slab held still, so by the reduced mass the stretch of a bond to one of its atoms is too low, by up to about half where that atom is much the lighter. Reactants and products are each at their lowest found, and apart, from runs that aren't among those timed here. Atoms count as bonded within 1.22 times the sum of their covalent radii plus 0.1 Å, and hollows of different stacking aren't told apart.", "search": "The learned potential PET-MAD began 18 scans and 40 guesses with the bonds half made, and refined the lowest, which it also tried at 24 other places. Another learned potential climbed from 32 copies of the lowest tops. DFT tried 2 of the lowest paths, and a lower one may exist. Moves between sites and conformers are taken to be faster than the step. One calculator jumped between all these structures, which is the likely cause of any warning on its trajectory's energy.", "known_errors": ["Against 15 barriers of small molecules on Ru, Rh, Ir and NiAl, derived from measurements (three are those of functionals that match molecular beams, one of them RPBE), the mean absolute error was 0.41 eV (46% of the mean size) in rev-vdW-DF2, 0.50 (55%) in r²SCAN+rVV10, 0.35 (39%) in optB88-vdW and 0.16 (18%) in RPBE. On average rev-vdW-DF2 put the 7 from the gas 0.56 eV (77%) too low, the 5 splittings on the surface 0.29 eV (31%) too low and the 3 recombinations 0.28 eV (22%) too high. In rev-vdW-DF2, 29 differences between them of over 0.2 eV (0.87 on average) were 58% off, and 86% had the right sign. So rev-vdW-DF2 missed our pass mark (0.2 eV and 25%, with differences under 50% off and 85% right in sign). RPBE met it. Trends between faces are barely tested. No measured case had a halogen, a precursor or a large ligand, or was on Mo or a silicide.", "A random 162 steps were searched again on PET-MAD alone, about three times as hard and from another seed. In rev-vdW-DF2 its top was over 0.1 eV lower (about 14% of a typical barrier) in 24, and that much higher in 11. Only 10 of the lower ones were converged saddles that lead to the products, and those were at most 0.5 eV lower.", "As a test of the program alone, VASP made r²SCAN+rVV10 single points on the same structures for 1099 steps of smaller fragments without spin. Its barriers differed from our DFT code's by a mean 0.004 eV (0.6% of their mean size), and by at most 0.03."], "outcome": "The top is a saddle that was converged on DFT's forces, with a negative curvature along its mode. DFT relaxations from its two sides gave the structures before and after it. Those could stop at 0.05 eV/Å, so either may be a shelf and no true minimum.", "top_above_the_reactants_eV": {"rev-vdW-DF2": 0.64, "r²SCAN+rVV10": 0.61, "optB88-vdW": 0.74, "RPBE": 0.73, "range": "0.13 eV, 19% of their mean size (0.13 eV without RPBE)"}, "reaction_energy_eV": {"rev-vdW-DF2": -0.2, "r²SCAN+rVV10": -0.31, "optB88-vdW": -0.14, "RPBE": -0.11, "range": "0.20 eV, 105% of their mean size (0.17 eV without RPBE)", "signs": "agree"}, "rates": {"about": "By transition-state theory, at kT/h over the highest in free energy of the top and the two sides, with no tunnelling, diffusion or count of equivalent paths. Where two fragments meet, a constant is per site, and is to be multiplied by both coverages. The adsorbate's atoms vibrate harmonically on a rigid slab, with imaginary modes and those under 50 cm⁻¹ raised to that, which understates the entropy of what is loosely bound.", "°C": [200, 300, 400], "forward": {"rev-vdW-DF2_zero_point_change_to_the_top_eV": -0.14, "rev-vdW-DF2_prefactor_over_the_top_at_300_°C_per_s": "1.1e+13", "log10_rate_constant_per_s": {"rev-vdW-DF2": [7.6, 8.6, 9.3], "r²SCAN+rVV10": [8.0, 9.0, 9.6], "optB88-vdW": [6.7, 7.8, 8.7], "RPBE": [6.7, 7.9, 8.7], "range": [1.3, 1.2, 0.9], "range_without_RPBE": [1.3, 1.2, 0.9]}}, "backward": {"rev-vdW-DF2_zero_point_change_to_the_top_eV": -0.05, "rev-vdW-DF2_prefactor_over_the_top_at_300_°C_per_s": "7.5e+12", "log10_rate_constant_per_s": {"rev-vdW-DF2": [4.3, 5.8, 6.9], "r²SCAN+rVV10": [3.6, 5.2, 6.4], "optB88-vdW": [4.0, 5.6, 6.7], "RPBE": [4.4, 5.9, 7.0], "range": [0.8, 0.7, 0.6], "range_without_RPBE": [0.7, 0.6, 0.5]}}}, "in_rev-vdW-DF2": {"apart": {"CH*": "C to 4 Rh", "C*": "C to 5 Rh", "H*": "H to 2 Rh"}, "along_the_path": {"before": {"eV_against_the_top_on_the_structures_mesh": -0.64, "parting_C1–H2_Å": 1.11, "bonded": "C to 4 Rh"}, "top": {"eV_against_the_top_on_the_structures_mesh": 0.0, "parting_C1–H2_Å": 1.39, "bonded": "C to 5 Rh; H to 2 Rh"}, "after": {"eV_against_the_top_on_the_structures_mesh": -0.77, "parting_C1–H2_Å": 2.8, "bonded": "C to 5 Rh; H to 4 Rh"}}, "at_the_top": {"bonds_to_the_slab_Å": {"C1–Rh(s)": [1.99, 1.99, 2.02, 2.02, 2.19], "H2–Rh(s)": [1.88, 1.89]}, "own_bonds_Å": {"C1–H2": 1.39}, "bader_charge_e": -0.5, "bader_charges_e": {"C1": -0.53, "H2": 0.03}, "work_function_eV": {"clean": 5.37, "with_it": 5.38}, "d_band_centre_of_the_bonded_atoms_when_clean_eV": -1.81, "largest_move_of_a_slab_atom_Å": 0.15, "wavenumbers_cm-1": "575i 302 491 519 539 1295", "structure_Å": "C1 0.00 0.00 0.36; H2 0.00 -1.04 1.29; Rh(s) 0.00 -0.01 -1.84; Rh(s) 1.40 1.39 0.10; Rh(s) 1.42 -1.42 0.11; Rh(s) -1.40 1.39 0.10; Rh(s) -1.42 -1.42 0.11"}}, "run_times": ["a search for a fragment's poses with the learned potential PET-MAD (82 atoms): 137 s on 16 vCPUs (Intel Xeon).", "a search for a step's saddles with the learned potential PET-MAD (82 atoms): 423 s on 16 vCPUs (AMD EPYC).", "rev-vdW-DF2 search for a saddle and its ends in our DFT code, with the learned potential PET-MAD choosing the steps (82 atoms): 1,018 s on 16 vCPUs (Intel Xeon).", "rev-vdW-DF2 relaxation of a slab in our DFT code (80 atoms): 67 s on 16 vCPUs (Intel Xeon).", "rev-vdW-DF2 single point on a slab in our DFT code, with a search for lower electronic states, 3 runs (80 to 82 atoms): 26 to 531 s each on 16 vCPUs (AMD EPYC).", "r²SCAN+rVV10 single point on a slab in our DFT code, with a search for lower electronic states, 2 runs (80 to 82 atoms): 178 to 309 s each on 16 vCPUs (AMD EPYC, Intel Xeon).", "optB88-vdW single point on a slab in our DFT code, with a search for lower electronic states, 2 runs (80 to 82 atoms): 98 to 120 s each on 16 vCPUs (Intel Xeon).", "RPBE single point on a slab in our DFT code, with a search for lower electronic states, 2 runs (80 to 82 atoms): 41 to 50 s each on 16 vCPUs (AMD EPYC, Intel Xeon).", "searches for saddles and their ends with a learned potential, and not DFT (82 atoms): 21 s on one shared H100.", "rev-vdW-DF2 force constants of an adsorbate by finite differences in our DFT code (82 atoms): 678 s on 16 vCPUs (Intel Xeon)."]}